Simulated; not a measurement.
{"formula": "CaFe4O6", "space_group": "Cmcm", "property": "relaxed structure and formation energy", "method": {"name": "r²SCAN+U (U = 2.5 eV on Fe)", "program": "dft", "known_error": "On oxides and halides with a U in our tests, it missed measured formation enthalpies by 0.03 eV per atom and volumes by 1% on average. Its competing phases and elements may have used any of our builds. Put on one zero, their energies agreed within 0.13 meV per atom in nine of ten, but about one magnetic run in fifty ended in another state."}, "notes": ["The hull is built from a list of measured and predicted phases of these elements, in the same method. Most of those were relaxed by a learned potential and then loosely by DFT, which in a few left the potential's cell as it was.", "The energies of the metals with a U, and of O₂, F₂ and Cl₂, each have a shift that is fitted to measured formation enthalpies.", "A label such as Fe1 counts that element's sites, in the structure's order.", "The formation energy is relative to fcc Ca, Fe's fitted energy and O₂'s fitted energy.", "Our list of phases has no other structure of this formula, so none was compared.", "Its gap is called direct or indirect in the zone of the magnetic cell, which is twice as large as the crystal's primitive cell and folds its bands.", "In our tests on oxides, the gap in r²SCAN with a U missed measured ones by 0.5 eV on average, and was about as often too wide as too narrow.", "r²SCAN+U can choose the wrong magnetic order, or give one to a crystal that really has none."], "caution": "Some of these results are doubtful; see the notes after them.", "values": {"formation_energy_eV_per_atom": -1.902, "energy_above_hull_meV_per_atom": 22, "band_gap_eV": 1.0, "gap_is_direct": true, "least_direct_gap_eV": 1.0, "density_g_per_cm3": 5.12, "volume_Å3_per_atom": 10.61, "magnetic_order": "antiferromagnetic", "kind_of_order_is_decided_in_this_method": true, "net_moment_μB_per_formula_unit": 0.0, "dimensions_of_bonding": 3, "is_polar": false, "nearest_neighbours_Å": {"Fe–O": 1.93, "Ca–O": 2.3}, "neighbours": {"Ca": "8 O (2 at 2.30, 4 at 2.42 and 2 at 2.79 Å) [1 more O at 3.35 Å]", "Fe1": "6 O at 1.93 to 2.20 Å [FeO₆ octahedron, uneven bonds, angles 84 to 96°]", "Fe2": "6 O at 1.97 to 2.24 Å [FeO₆ octahedron, uneven bonds, angles 86 to 96°]", "O1": "6 Fe (4 at 2.18 and 2 at 2.20 Å)", "O2": "2 Fe at 1.93 Å (132° apart) and 2 Ca at 2.30 Å", "O3": "5 Fe (1 at 2.07, 2 at 2.09 and 2 at 2.24 Å) and 1 Ca at 2.79 Å", "O4": "3 Fe (1 at 1.97 and 2 at 2.06 Å) and 2 Ca at 2.42 Å"}, "shortest_distances_of_other_pairs_Å": {"Fe–Fe": 3.02, "Ca–Ca": 3.06, "Ca–Fe": 3.12}, "lowest_mixture_of_other_formulas": [{"formula": "CaFe3O5", "space_group": "Cmcm", "share_of_atoms": 0.818, "formation_energy_eV_per_atom": -2.031, "structure_is_from": "the Materials Project"}, {"formula": "Fe3O4", "space_group": "Imma", "share_of_atoms": 0.159, "formation_energy_eV_per_atom": -1.65, "structure_is_from": "the Materials Project"}, {"formula": "Fe", "share_of_atoms": 0.023}], "energy_above_that_mixture_meV_per_atom": 22}, "measured": ["Measured at an unlisted temperature: a = 3.050 Å, b = 9.986 Å and c = 15.321 Å (Evrard et al., Journal of Solid State Chemistry, 1980; COD 9013960). The relaxed volume is the same. In the measured cell, the relaxed fractional coordinates put every atom within 0.15 Å of its measured place.", "Measured: volume 10.61 Å³/atom (diffraction)."], "structure": {"cell": {"a": 3.057, "b": 10.132, "c": 15.07}, "sites": [["Ca", "4c", 0, 0.163, 0.25], ["Fe", "8f", 0, 0.0905, 0.633], ["Fe", "8f", 0, 0.3609, 0.5439], ["O", "4a", 0, 0, 0], ["O", "4c", 0, 0.8326, 0.25], ["O", "8f", 0, 0.2888, 0.085], ["O", "8f", 0, 0.4591, 0.657]], "relaxed_in": "r²SCAN+U (U = 2.5 eV on Fe)", "before_relaxation": {"source": "a measured one from the Crystallography Open Database", "space_group": "Cmcm", "cell": {"a": 3.05, "b": 9.986, "c": 15.321}, "sites": [["Ca", "4c", 0, 0.1528, 0.25], ["Fe", "8f", 0, 0.0972, 0.6371], ["Fe", "8f", 0, 0.3648, 0.5446], ["O", "4a", 0, 0, 0], ["O", "4c", 0, 0.8211, 0.25], ["O", "8f", 0, 0.2784, 0.078], ["O", "8f", 0, 0.4588, 0.6549]]}}, "notes_on_the_results": {"notes": ["DFT reaches this structure both by itself and after a learned potential has taken the relaxation's first steps. No distortion of lower symmetry was looked for, except any that an order of spins or orbitals brings, so the crystal may be unstable against one.", "Through its 8 O, Ca shares faces with 2 Ca, edges with 10 Fe, and corners with 6 Fe. Through its 6 O, Fe1 shares edges with 3 Ca and 7 Fe, and corners with 2 Ca and 4 Fe (Fe–O–Fe 132 to 180°). Through its 6 O, Fe2 shares edges with 2 Ca and 10 Fe, and corners with 1 Ca and 4 Fe (Fe–O–Fe 173 to 180°).", "The lowest calculated mixture of competing phases rests on the fitted energy of Fe, with which that metal's compounds are usually off by 0.1 eV for each of its atoms, and seldom by over 0.3. Alloys and other metal-rich compounds of Fe are left out in r²SCAN+U, and one of them might lower the mixture.", "In its magnetic order, a distortion shifts atoms by up to 0.02 Å, which is averaged out in the structure that is given. Before that averaging, Fe1 has 6 O at 1.93 to 2.20 Å.", "Occupations of the d shells' natural orbitals, out of 1 for each spin, with U = 2.5 eV on Fe: Fe1, majority 1.00 × 3, 0.99 × 2 and minority 0.27, 0.25, 0.11, 0.10 × 2; Fe2, majority 1.00 × 3, 0.99, 0.98 and minority 0.96, 0.16, 0.09, 0.05, 0.04.", "The electrons with a U may settle in several states, and this is the lowest that a search found in this cell."]}, "run_times": {"relaxation_and_ground_state": ["r²SCAN+U single point, 16 runs (22 atoms): from 12 s (80 k-points, light settings) to 50 s (80 k-points, spin-polarised, light settings) on 4 vCPUs (AMD EPYC), summing to 8.1 min.", "r²SCAN+U single point, 58 runs (spin-polarised): from 9 s (44 atoms, 12 k-points, light settings) to 48 s (44 atoms, 48 k-points, light settings) on 16 vCPUs (AMD EPYC), summing to 20 min.", "r²SCAN+U search for the lowest filling of the orbitals, 3 runs (spin-polarised, light settings): from 61 s (44 atoms, 9 k-points) to 7.8 min (22 atoms, 15 k-points) on 4 vCPUs (AMD EPYC), summing to 13 min.", "r²SCAN+U relaxation, 4 runs (spin-polarised): from 24 s (22 atoms, 80 k-points, 7 steps) to 65 s (44 atoms, 40 k-points, 7 steps) on 16 vCPUs (AMD EPYC), summing to 2.8 min.", "r²SCAN+U single point with band energies, 2 runs (44 atoms, 80 k-points, spin-polarised): 44 s (bands at 25 k-points) and 57 s (bands at 61 k-points) on 16 vCPUs (AMD EPYC).", "Together these used 7.8 vCPU-hours."]}}